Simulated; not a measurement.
{"formula": "HfPtSi2", "space_group": "Cmcm", "property": "optical response and colour of a metal", "method": {"name": "r²SCAN", "program": "dft", "known_error": "In our tests on 21 metals, its reflectance near 633 nm missed the measured one by 4 percentage points in the median, but by 19 to 28 in copper, TiN and AuAl₂, and in an earlier test by 38 in VN."}, "notes": ["The spectrum is that of independent particles, without local fields or spin–orbit coupling. The free electrons' damping isn't calculated, but taken as 0.1 eV. The transitions between bands are smeared by 0.1 eV, and their lifetimes, which would smooth peaks and dips, are left out.", "A reflectance is a flat surface's at normal incidence, and the colour is that of its mirror reflection in daylight. They and ε are means over polarisations. The film is free-standing and has that mean ε, and the sunlight is AM1.5G. The sphere is far smaller than the wavelength, and a value for a range is a mean over photon energy.", "The lowest plasmon is taken as the first energy at which ε₁ rises through zero with an ε₂ under 2, or under 5 if that zero is sharp. The strongest peak of energy loss can lie far higher. Over 8 eV ε₁ often grazes zero, so the plasmon can be many eV wide, and another zero could have counted. Its energy hasn't been tested against measurement."], "structure": {"cell": {"a": 3.705, "b": 17.895, "c": 3.894}, "sites": [["Hf", "4c", 0, 0.0795, 0.25], ["Pt", "4c", 0, 0.3335, 0.25], ["Si", "4c", 0, 0.4642, 0.25], ["Si", "4c", 0, 0.7467, 0.25]], "relaxed_in": "r²SCAN", "starting_structure": "a calculated one from the Alexandria database"}, "values": {"unscreened_plasma_energy_of_free_electrons_eV": 3.43, "least_unscreened_plasma_energy_over_polarisations_eV": 2.74, "polarisation_of_plasmon_and_onset": "along a", "lowest_plasmon_eV": 19.95, "interband_onset_eV": null, "reflectance_percent": {"450 nm": 49, "550 nm": 55, "633 nm": 59, "650 nm": 59}, "permittivity_at_633_nm": {"ε1": 0.66, "ε2": 24}, "interband_ε2": {"0.5 eV": 60, "0.75 eV": 44, "1 eV": 33, "1.25 eV": 31, "1.5 eV": 27, "2 eV": 23, "3 eV": 14, "5 eV": 9.5}, "colour_CIELAB": {"L*": 79, "a*": 2, "b*": 7, "C*": 7}, "sunlight_absorbed_by_an_opaque_piece_percent": 43, "daylight_through_a_10_nm_film_percent": 23, "width_of_hyperbolic_range_eV": 0.0, "absorption_of_a_small_sphere_in_water_um2_per_um3": {"400 to 700 nm": 15, "700 to 1350 nm": 4.2}, "mean_interband_ε2_from_800_to_2500_nm": 37}, "ground_state": {"method": "r²SCAN", "program": "dft", "energy_above_hull_meV_per_atom": 94, "magnetic_order": "none"}, "notes_on_the_results": {"notes": ["The free electrons' plasma energy is 3.43 eV (3.8 along a, 2.7 along b and 3.6 along c). The plasmon is given for light polarised along a, where the crystal conducts best. That polarisation's ε₁ first rises through zero at 1.07 eV, but with an ε₂ of 38 that is too damped to count as a plasmon. The lowest zero that is sharp, or has little loss, is the plasmon at 19.95 eV.", "For light polarised along a, the ε₂ of the transitions between bands is already over 1 at 0.3 eV, the lowest energy that is looked at, so no onset is given. A clear window, in which it stays under 1 just above the plasmon, is looked for only where the plasmon lies under 5 eV.", "At 633 nm, by axis, ε is −8.9 + 20i along a, 14 + 26i along b and −3.1 + 26i along c. Depending on the polarisation, it reflects 64% along a, 53% along b and 60% along c, a contrast of 11 points.", "The absorption of a small sphere of it in water has no strong, clear peak between 0.5 and 5 eV, but rises to 45 μm² per μm³ by 5 eV. The sphere's plasmon needs ε₁ near −3.5 and a small ε₂.", "From 0.65 eV to 3.03 eV, ε₁ is negative for one polarisation and positive for another, and that is the widest of several such stretches. But to count as hyperbolic it has to be larger in size than ε₂ in both, and no such range is 0.05 eV wide. Within that stretch it comes nearest at 2.02 eV, where ε is −8.4 + 19i along a, 12 + 26i along b and −4.7 + 24i along c."]}, "run_times": {"this_property": ["r²SCAN single point with independent-particle optics (8 atoms, 480 k-points, 240-point k-mesh for the optics, 113 bands, k·p interpolation between the k-points): 1.8 min on 4 vCPUs (Intel Xeon)."]}}